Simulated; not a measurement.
{"formula": "Rb3Cu2Cl7", "space_group": "Ccce", "property": "magnetic ground state among collinear orders", "method": {"name": "r²SCAN+rVV10", "program": "dft", "known_error": "On insulators without a U in our tests, it told rightly whether a magnet has a net moment or is an antiferromagnet in 124 of 135, missed measured ordered moments by 0.4 μB on average, and gave an order to 9 of 22 that really have none. Its competing phases and elements may have used one too. Put on one zero, their energies agreed within 0.13 meV per atom in nine of ten, but about one magnetic run in fifty ended in another state."}, "notes": ["The moments are spins alone, and a site's is that within a sphere whose radius is about 0.4 of its atom's shortest bond.", "A label such as Cl2 counts that element's sites, in the structure's order.", "Without a U, the gap in r²SCAN+rVV10 of a compound with moments on an open d shell can be several times too narrow."], "caution": "Some of these results are doubtful; see the notes after them.", "structure": {"origin_choice": 2, "cell": {"a": 7.052, "b": 24.9, "c": 7.052}, "sites": [["Rb", "4a", 0, 0.25, 0.25], ["Rb", "8f", 0, 0.0703, 0.25], ["Cu", "8f", 0, 0.6543, 0.25], ["Cl", "4b", 0, 0.25, 0.75], ["Cl", "8f", 0, 0.5603, 0.25], ["Cl", "16i", 0.2255, 0.1572, 0.5245]], "relaxed_in": "r²SCAN+rVV10", "starting_structure": "a measured one from the Crystallography Open Database"}, "values": {"magnetic_order": "antiferromagnetic", "kind_of_order_is_decided_in_this_method": true, "net_moment_μB_per_formula_unit": 0.0, "site_moments_μB": {"Cu": [0.5, -0.5], "Cl2": [0.08, -0.08], "Cl3": [0.07, -0.07]}, "list_of_orders": [{"order": "the ground state's order (spins opposed in all of the Cu–Cu pairs at 4.85 Å, none at 4.97 Å, none at 7.04 Å and all at 8.45 Å)", "energy_meV_per_magnetic_atom": -87}, {"order": "spins opposed in all of the Cu–Cu pairs at 4.85 Å, none at 4.97 Å, none at 7.04 Å and none at 8.45 Å", "energy_meV_per_magnetic_atom": -87}, {"order": "spins opposed in all of the Cu–Cu pairs at 4.85 Å, half at 4.97 Å, half at 7.04 Å and half at 8.45 Å", "energy_meV_per_magnetic_atom": -77}, {"order": "spins opposed in all of the Cu–Cu pairs at 4.85 Å, half at 4.97 Å, all at 7.04 Å and half at 8.45 Å", "energy_meV_per_magnetic_atom": -74}, {"order": "spins opposed in all of the Cu–Cu pairs at 4.85 Å, all at 4.97 Å, none at 7.04 Å and all at 8.45 Å", "energy_meV_per_magnetic_atom": -62}, {"order": "parallel spins", "energy_meV_per_magnetic_atom": 0}]}, "ground_state": {"method": "r²SCAN+rVV10", "program": "dft", "energy_above_hull_meV_per_atom": 0}, "notes_on_the_results": {"notes": ["By their coarse meshes of k-points, the list's energies can be several meV off.", "Spins are opposed in all of the Cu–Cu pairs at 4.76 Å and in none at 4.99 Å. The spins form alternating (010) layers, 4.8 to 7.7 Å apart. The pairs that Cl bridges at over 140° are Cu–Cl–Cu at 4.76 Å (180°), all opposed; and Cu–Cl–Cu at 4.99 Å (177°), all parallel.", "This is the lowest state found from 14 collinear starts. The list's distances and energies, per Cu, are from rougher runs with fewer k-points, on the structure relaxed from parallel spins. With the two compared states relaxed and with the full k-points, this state lies 93 meV per Cu below parallel spins. The list leaves out further states, from −62 up. In the list, the state at 0 is a metal."]}}